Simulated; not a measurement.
{"formula": "Ba3Ag4Ge4", "space_group": "Immm", "property": "electric field gradients and quadrupole couplings", "method": {"name": "r²SCAN", "program": "dft", "known_error": "In our tests on 74 crystals, 83 quadrupole couplings of various elements lay typically 10% from the measured ones, and within 25% four times in five, though small ones can be far off."}, "notes": ["The gradients are for atoms at rest. Vzz is the tensor's principal value of largest size. A coupling is the size of eQVzz/h, for the isotope's tabulated quadrupole moment Q (Stone, IAEA, INDC(NDS)-0833, 2021). A site's number counts its element's sites in the structure's order."], "structure": {"cell": {"a": 4.63, "b": 4.691, "c": 26.411}, "sites": [["Ba", "2a", 0, 0, 0], ["Ba", "4j", 0.5, 0, 0.1504], ["Ag", "4i", 0, 0, 0.2496], ["Ag", "4j", 0.5, 0, 0.4026], ["Ge", "4i", 0, 0, 0.4534], ["Ge", "4j", 0.5, 0, 0.3018]], "relaxed_in": "r²SCAN", "starting_structure": "a calculated one from the Alexandria database"}, "values": {"sites": {"Ba1": {"Vzz_1e21_V_per_m2": 7.65, "asymmetry": 0.28, "Vzz_axis": "along c", "isotope": "137Ba", "quadrupole_coupling_size_MHz": 43.6, "highest_NQR_line_MHz": 22.1}, "Ba2": {"Vzz_1e21_V_per_m2": 2.57, "asymmetry": 0.78, "Vzz_axis": "along a", "isotope": "137Ba", "quadrupole_coupling_size_MHz": 14.7, "highest_NQR_line_MHz": 8.04}, "Ag1": {"Vzz_1e21_V_per_m2": 1.83, "asymmetry": 0.25}, "Ag2": {"Vzz_1e21_V_per_m2": 16.1, "asymmetry": 0.0}, "Ge1": {"Vzz_1e21_V_per_m2": 1.68, "asymmetry": 0.27, "isotope": "73Ge", "quadrupole_coupling_size_MHz": 7.97, "highest_NQR_line_MHz": 1.32}, "Ge2": {"Vzz_1e21_V_per_m2": 2.14, "asymmetry": 0.64, "isotope": "73Ge", "quadrupole_coupling_size_MHz": 10.2, "highest_NQR_line_MHz": 1.64}}}, "ground_state": {"method": "r²SCAN", "program": "dft", "energy_above_hull_meV_per_atom": 66, "magnetic_order": "none"}, "notes_on_the_results": {"notes": ["At Ag1, Ag2, Ge1 and Ge2, a coarser mesh of k-points may change the gradient by up to a quarter, or by 0.04 × 10²¹ V/m² where it is small."]}, "run_times": {"this_property": ["r²SCAN single point with electric field gradients (11 atoms, 675 k-points): 28 s on 16 vCPUs (AMD EPYC).", "r²SCAN single point with electric field gradients (11 atoms, 324 k-points): 45 s on 4 vCPUs (AMD EPYC).", "Together these used 10 vCPU-minutes."]}}